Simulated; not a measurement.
{"formula": "Mn4O7F", "space_group": "P2_1", "property": "electric field gradients and quadrupole couplings", "method": {"name": "r²SCAN+U (U = 1.7 eV on Mn)", "program": "dft", "known_error": "In our tests on 74 crystals, none a known magnet or with a U, 83 quadrupole couplings lay typically 10% from the measured ones, but small ones can be far off, and in four salts with nearly degenerate d orbitals Fe's Mössbauer splittings were mostly 1.6 to 3 times too large."}, "notes": ["The gradients are for atoms at rest. Vzz is the tensor's principal value of largest size. A coupling is the size of eQVzz/h, for the isotope's tabulated quadrupole moment Q (Stone, IAEA, INDC(NDS)-0833, 2021). A site's number counts its element's sites in the structure's order.", "The gradients are those of the magnetic state, whose order, uneven filling of the orbitals or slight distortion can give a site a gradient or an asymmetry that the structure's symmetry forbids. Where it makes a site's atoms differ, the largest is given. An NQR line leaves out the hyperfine field of that order, which would split it.", "The remaining notes are on the crystal's structure and ground state.", "r²SCAN+U can choose the wrong magnetic order, or give one to a crystal that really has none."], "caution": "Some of these results are doubtful; see the notes after them.", "structure": {"cell": {"a": 5.387, "b": 4.867, "c": 8.792, "beta": 91.43}, "sites": [["Mn", "2a", 0.0857, 0, 0.3793], ["Mn", "2a", 0.1061, 0.0115, 0.874], ["Mn", "2a", 0.3796, 0.5043, 0.8859], ["Mn", "2a", 0.4016, 0.5225, 0.3753], ["O", "2a", 0.1358, 0.6818, 0.2556], ["O", "2a", 0.1374, 0.336, 0.996], ["O", "2a", 0.1369, 0.6811, 0.7632], ["O", "2a", 0.1421, 0.3374, 0.4832], ["O", "2a", 0.3555, 0.1861, 0.764], ["O", "2a", 0.3626, 0.8375, 0.9937], ["O", "2a", 0.3623, 0.8464, 0.4903], ["F", "2a", 0.378, 0.1761, 0.2498]], "relaxed_in": "r²SCAN+U (U = 1.7 eV on Mn)", "starting_structure": "a calculated one from the Materials Project"}, "values": {"sites": {"Mn1": {"Vzz_1e21_V_per_m2": 2.29, "asymmetry": 0.15, "Vzz_axis": "at 65° to its shortest bond (to O)", "isotope": "55Mn", "quadrupole_coupling_size_MHz": 18.3, "highest_NQR_line_MHz": 5.46}, "Mn2": {"Vzz_1e21_V_per_m2": -1.05, "asymmetry": 0.64, "Vzz_axis": "towards a neighbouring O", "isotope": "55Mn", "quadrupole_coupling_size_MHz": 8.37, "highest_NQR_line_MHz": 2.35}, "Mn3": {"Vzz_1e21_V_per_m2": 4.54, "asymmetry": 0.21, "Vzz_axis": "along its bonds to F and O", "isotope": "55Mn", "quadrupole_coupling_size_MHz": 36.2, "highest_NQR_line_MHz": 10.8}, "Mn4": {"Vzz_1e21_V_per_m2": 2.42, "asymmetry": 0.35, "Vzz_axis": "towards a neighbouring F", "isotope": "55Mn", "quadrupole_coupling_size_MHz": 19.3, "highest_NQR_line_MHz": 5.67}, "O1": {"Vzz_1e21_V_per_m2": -9.99, "asymmetry": 0.48, "isotope": "17O", "quadrupole_coupling_size_MHz": 6.18, "highest_NQR_line_MHz": 1.78}, "O2": {"Vzz_1e21_V_per_m2": -11.9, "asymmetry": 0.28, "isotope": "17O", "quadrupole_coupling_size_MHz": 7.37, "highest_NQR_line_MHz": 2.18}, "O3": {"Vzz_1e21_V_per_m2": -11.0, "asymmetry": 0.16, "isotope": "17O", "quadrupole_coupling_size_MHz": 6.8, "highest_NQR_line_MHz": 2.03}, "O4": {"Vzz_1e21_V_per_m2": -13.0, "asymmetry": 0.31, "isotope": "17O", "quadrupole_coupling_size_MHz": 8.06, "highest_NQR_line_MHz": 2.37}, "O5": {"Vzz_1e21_V_per_m2": -11.9, "asymmetry": 0.25, "isotope": "17O", "quadrupole_coupling_size_MHz": 7.36, "highest_NQR_line_MHz": 2.18}, "O6": {"Vzz_1e21_V_per_m2": -10.7, "asymmetry": 0.26, "isotope": "17O", "quadrupole_coupling_size_MHz": 6.62, "highest_NQR_line_MHz": 1.96}, "O7": {"Vzz_1e21_V_per_m2": -11.9, "asymmetry": 0.24, "isotope": "17O", "quadrupole_coupling_size_MHz": 7.36, "highest_NQR_line_MHz": 2.18}, "F": {"Vzz_1e21_V_per_m2": -10.5, "asymmetry": 0.86}}}, "ground_state": {"method": "r²SCAN+U", "program": "dft", "energy_above_hull_meV_per_atom": 51, "magnetic_order": "ferromagnetic", "kind_of_order_is_decided_in_this_method": false}, "notes_on_the_results": {"notes": ["By Löwdin's projections, Mn1's d orbitals hold 4.96 electrons, and dxy + dx²−y² − (dxz + dyz)/2 − dz² is −0.09, with z along the axis of Vzz; Mn3's d orbitals hold 4.93 electrons, and dxy + dx²−y² − (dxz + dyz)/2 − dz² is +0.04, with z along the axis of Vzz; Mn4's d orbitals hold 4.95 electrons, and dxy + dx²−y² − (dxz + dyz)/2 − dz² is −0.01, with z along the axis of Vzz. These counts move charge from anions to cations, so they compare only between sites with like neighbours, and to about 0.03 electron. A positive imbalance makes Vzz more positive, but uneven p orbitals, which aren't counted, often outweigh it.", "At O1, O2, O3, O4, O5, O6, O7 and F, a coarser mesh of k-points may change the gradient by up to a quarter, or by 0.04 × 10²¹ V/m² where it is small.", "Where the asymmetry is near 1, Vzz's sign and axis say little.", "The remaining notes are on the crystal's structure and ground state.", "The magnetic order is undecided, since the lowest states are too close to rank with confidence.", "The electrons with a U may settle in several states, and this is the lowest that a search found in this cell.", "The crystal comes out as a metal with its U, which suits insulators: a U favours moments, and an order of charges or orbitals that would open a gap can be missed."]}, "run_times": {"this_property": ["r²SCAN+U single point with electric field gradients, 2 runs (24 atoms, spin-polarised): 4.0 min (360 k-points) and 7.7 min (810 k-points) on 16 vCPUs (Intel Xeon).", "r²SCAN+U single point (24 atoms, 360 k-points, spin-polarised): 4.0 min on 16 vCPUs (Intel Xeon).", "Together these used 4.2 vCPU-hours."]}}